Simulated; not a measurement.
{"formula": "Y4GaS2", "space_group": "Cmcm", "property": "orbital make-up of the electronic states", "method": {"name": "r²SCAN, with Löwdin's projections of the states", "program": "our DFT code", "known_error": "In our tests on 61 crystals, our DFT code and VASP agreed within 0.05 eV on a centre and 1 point on a share nine times in ten, but another choice of orbitals often changes a share by 10 to 60% of itself, and typically moves a centre by 0.1 eV, or by 0.3 for an early metal's d and 0.7 for a metal's p."}, "notes": ["Our DFT code projects the states on free atoms' orbitals, made orthogonal by Löwdin's method, and our own script averages over energy, so counts and shares are approximate.", "A shell's centre is the mean energy of the middle 80% of its filled states, over all its element's atoms, and its marks are the means around their 10% and 90% points. Its count includes its share of the bonds, so a formally empty shell has one too.", "Energies are from the Fermi level, and states are counted down to −17 eV. A shell may have gaps between its marks, so its centre is a mean and needn't be a level. Weight in a distant band can pull a mark far out, and the centre too.", "Densities of states are of both spins, and are converged to about 5%, except beside narrow peaks and in dips. Those at the Fermi level are averaged over about 0.1 eV, so beside a steep edge they take in its tail.", "The rest of the states lies in shells that aren't named, such as most elements' outer s, or in no orbital, as between the atoms. Most metals' empty p shells aren't projected on, so their neighbours' counts and shares take in part of that weight.", "The d shell of Y is wide enough to take in part of the neighbours' states, so its weight in the filled states and at the Fermi level can be too high."], "caution": "The crystal's structure or ground state is in some doubt; see the notes after the results.", "structure": {"cell": {"a": 3.901, "b": 12.951, "c": 13.351}, "sites": [["Y", "4a", 0, 0, 0], ["Y", "4c", 0, 0.4388, 0.25], ["Y", "8f", 0, 0.2716, 0.6207], ["Ga", "4c", 0, 0.1087, 0.25], ["S", "8f", 0, 0.3644, 0.0598]], "relaxed_in": "r²SCAN", "starting_structure": "a calculated one from the Alexandria database"}, "values": {"filled_shells": {"Y 4d": {"electrons_per_atom": 2.1, "centre_eV": -2.5, "lower_mark_eV": null, "upper_mark_eV": -0.2}, "Ga 4s": {"electrons_per_atom": 1.2, "centre_eV": -6.13, "lower_mark_eV": -6.9, "upper_mark_eV": -4.9}, "Ga 4p": {"electrons_per_atom": 2.6, "centre_eV": -1.55, "lower_mark_eV": -2.7, "upper_mark_eV": -0.8}, "S 3p": {"electrons_per_atom": 4.6, "centre_eV": -5.23, "lower_mark_eV": -6.1, "upper_mark_eV": -4.5}}, "states_at_the_fermi_level_per_eV_per_atom": 0.59, "mean_states_per_eV_per_atom_in_ranges_from_the_fermi_level": {"−1.5 to 0 eV": 0.57, "−0.3 to 0 eV": 0.61, "0 to 0.3 eV": 0.63, "0 to 1.5 eV": 0.55}, "shares_at_the_fermi_level_percent": {"Y 4d": 83, "Ga 4p": 5, "S 3p": 2, "the rest": 9}, "states_at_the_fermi_level_per_eV_per_atom_of_its_element": {"Y 4d": 0.86, "Ga 4s": 0.009, "Ga 4p": 0.23, "S 3p": 0.049}}, "ground_state": {"method": "r²SCAN", "program": "our DFT code", "energy_above_hull_meV_per_atom": 2, "magnetic_order": "ferromagnetic", "kind_of_order_is_decided_in_this_method": false}, "notes_on_the_results": {"notes": ["Part of Y 4d lies far down, among the s bands, which pull its lower mark down to −8.1 eV, so that isn't given as a value.", "Within 1.5 eV of the Fermi level the density of states, per eV and atom and averaged over about 0.1 eV, is highest (0.93) at the lower end of that range. Within 1.5 eV of the Fermi level it is lowest (0.24) at −1.05 eV.", "The remaining notes are on the crystal's structure and ground state.", "DFT often gives a metal weak moments that the real one lacks, so this one's may not be real."]}, "run_times": {"this_property": ["Our DFT code, r²SCAN single point with density of states (14 atoms, 300 k-points, 1,620-point k-mesh for the density of states, spin-polarised): 3.0 min on 16 vCPUs (AMD EPYC)."]}}